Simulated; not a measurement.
{"formula": "Zn3Co2Fe12O24", "space_group": "Imm2", "property": "refractive index and optical absorption", "method": {"name": "r²SCAN+U by independent particles, moved to HSE06's gap, without excitons, local fields, phonons or spin–orbit coupling", "program": "dft", "known_error": "We have no test on magnets, and in our tests on 54 other crystals with direct gaps over 1.2 eV, it missed the refractive index measured below the gap by 3% on average."}, "notes": ["The onsets share the error of HSE06's gap. In our tests on 44 magnetic insulators of 3d metals, HSE06 missed the measured gap, mostly an edge of absorption, by 0.7 eV on average, and was usually too wide.", "Coordinates of k are in the reciprocal axes of the conventional cell.", "The remaining notes are on the crystal's structure and ground state.", "In our tests on oxides, the gap in r²SCAN with a U missed measured ones by 0.5 eV on average, and was about as often too wide as too narrow.", "r²SCAN+U can choose the wrong magnetic order, or give one to a crystal that really has none."], "caution": "Some of these results are doubtful; see the notes after them.", "values": {"refractive_index_at_long_wavelengths": 2.27, "electronic_permittivity": 5.17, "refractive_index_at_589_nm": 3.0, "refractive_index_at_589_nm_by_polarisation": {"along a": 2.91, "along b": 3.39, "along c": 2.66}, "birefringence_at_long_wavelengths": 0.074, "birefringence_at_589_nm": 0.732, "abbe_number": null, "onset_of_direct_absorption_at_1_per_μm_eV": 2.11, "onset_above_band_gap_eV": 0.1, "onset_of_direct_absorption_at_10_per_μm_eV": 2.16, "direct_absorption_at_589_nm_per_μm": 0, "efficiency_of_an_ideal_solar_cell_0.5_μm_thick_by_direct_absorption_percent": 19.4}, "structure": {"cell": {"a": 5.978, "b": 17.949, "c": 8.401}, "sites": [["Zn", "2a", 0, 0, 0], ["Zn", "4d", 0, 0.3357, 0.0058], ["Co", "4d", 0, 0.1671, 0.2538], ["Fe", "4c", 0.2529, 0, 0.3775], ["Fe", "4d", 0, 0.0801, 0.6301], ["Fe", "4d", 0, 0.2488, 0.6305], ["Fe", "4d", 0, 0.4177, 0.6239], ["Fe", "8e", 0.2503, 0.1662, 0.8772], ["O", "4c", 0.2161, 0, 0.6], ["O", "4c", 0.2711, 0, 0.134], ["O", "4d", 0, 0.0787, 0.3678], ["O", "4d", 0, 0.0908, 0.8684], ["O", "4d", 0, 0.2438, 0.8705], ["O", "4d", 0, 0.2527, 0.3839], ["O", "4d", 0, 0.4015, 0.397], ["O", "4d", 0, 0.4228, 0.8639], ["O", "8e", 0.2268, 0.1665, 0.6367], ["O", "8e", 0.2369, 0.3308, 0.6257]], "relaxed_in": "r²SCAN+U (U = 2.3 eV on Co and 2.5 eV on Fe)", "starting_structure": "a calculated one from the Materials Project"}, "ground_state": {"method": "r²SCAN+U", "program": "dft", "energy_above_hull_meV_per_atom": 80, "magnetic_order": "ferrimagnetic"}, "notes_on_the_results": {"notes": ["Every transition is moved up by 1.35 eV, which makes the least direct gap 2.11 eV, as in HSE06. The band gap in HSE06 is 2.01 eV, and without phonons nothing is absorbed between the two. The calculated cell is nearly 3 copies of a smaller one, whose bands it folds together, so the least direct gap here may be an indirect gap of that smaller cell.", "The transition across r²SCAN+U's least direct gap, at a point near k = (0.46, 0, 0) in this cell's folded zone, is forbidden or nearly so: its Kane energy 2|p|²/m is under 0.01 eV. The first transition at that point whose mean Kane energy is 1 eV or more lies 3.01 eV higher. But absorption is strong just above that gap, so the transition across the least direct gap doesn't describe the edge.", "Up to 9 eV, the mean ε₂, smoothed by 0.1 eV, has peaks of 3.7 at 2.3 eV, 1.3 at 3.3 eV and 5.7 at 7.0 eV.", "The mean index doesn't rise from 656 nm to 486, where it is 2.55 and 2.12, so it has no Abbe number.", "Sunlight (AM1.5G) offers 14.4 mA/cm² above the band gap of 2.01 eV, of which a film 500 nm thick on a mirror, with no reflection at its front, absorbs 12.3 by direct transitions. With only the radiative loss of a perfect absorber with that gap, a film's efficiency would be 19.4%. That is as uncertain as the absorption near the edge.", "The shift exceeds the gap that it corrects, so the strength of the absorption near the edge is uncertain. Where that absorption is strong, the index is uncertain too, even at long wavelengths. In a magnet one shift for all transitions is crude, and those within an ion's own shell, which colour many such crystals, are missing."]}, "run_times": {"this_property": ["HSE06 single point with band energies (41 atoms, 16 k-points, bands at 7 k-points, spin-polarised): 3.8 min on 32 vCPUs (Intel Xeon).", "r²SCAN+U single point with independent-particle optics (41 atoms, 120 k-points, 60-point k-mesh for the optics, 394 bands, k·p interpolation between the k-points, spin-polarised): 5.3 min on 16 vCPUs (Intel Xeon).", "r²SCAN+U single point with independent-particle optics (41 atoms, 120 k-points, 1 k-point for the optics, 120 empty bands, spin-polarised): 6.5 min on 16 vCPUs (Intel Xeon).", "Together these used 5.2 vCPU-hours."]}}